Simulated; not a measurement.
{"formula": "MgCoIn4", "space_group": "I4/mcm", "property": "orbital make-up of the electronic states", "method": {"name": "r²SCAN, with Löwdin's projections of the states", "program": "our DFT code", "known_error": "In our tests on 61 crystals, our DFT code and VASP agreed within 0.05 eV on a centre and 1 point on a share nine times in ten, but another choice of orbitals often changes a share by 10 to 60% of itself, and typically moves a centre by 0.1 eV, or by 0.3 for an early metal's d and 0.7 for a metal's p."}, "notes": ["Our DFT code projects the states on free atoms' orbitals, made orthogonal by Löwdin's method, and our own script averages over energy, so counts and shares are approximate.", "A shell's centre is the mean energy of the middle 80% of its filled states, over all its element's atoms, and its marks are the means around their 10% and 90% points. Its count includes its share of the bonds, so a formally empty shell has one too.", "Energies are from the Fermi level, and states are counted down to −12 eV, or −17 for In 5s and In 5p. A shell may have gaps between its marks, so its centre is a mean and needn't be a level. Weight in a distant band can pull a mark far out, and the centre too.", "Densities of states are of both spins, and are converged to about 5%, except beside narrow peaks and in dips. Those at the Fermi level are averaged over about 0.1 eV, so beside a steep edge they take in its tail.", "The rest of the states lies in shells that aren't named, such as most elements' outer s, or in no orbital, as between the atoms. Most metals' empty p shells aren't projected on, so their neighbours' counts and shares take in part of that weight.", "These states are calculated without spin–orbit coupling, which would split In 5p.", "The remaining notes are on the crystal's structure and ground state.", "r²SCAN puts the magnetic metals Cr, Fe and Co too low in energy beside many of their compounds, so one that has been made can seem unstable, most of all where that element is among its competing phases.", "r²SCAN can give a metal moments that are too large, or that the real one lacks, and can choose the wrong order."], "values": {"filled_shells": {"Co 3d": {"electrons_per_atom": 7.9, "centre_eV": -1.64, "lower_mark_eV": -2.9, "upper_mark_eV": -0.5}, "In 5s": {"electrons_per_atom": 1.2, "centre_eV": -5.22, "lower_mark_eV": -8.7, "upper_mark_eV": -1.5}, "In 5p": {"electrons_per_atom": 2.2, "centre_eV": -3.21, "lower_mark_eV": -7.5, "upper_mark_eV": -0.5}}, "states_at_the_fermi_level_per_eV_per_atom": 0.5, "mean_states_per_eV_per_atom_in_ranges_from_the_fermi_level": {"−1.5 to 0 eV": 0.74, "−0.3 to 0 eV": 0.54, "0 to 0.3 eV": 0.54, "0 to 1.5 eV": 0.37}, "shares_at_the_fermi_level_percent": {"In 5p": 51, "Co 3d": 34, "In 5s": 9, "the rest": 6}, "states_at_the_fermi_level_per_eV_per_atom_of_its_element": {"Co 3d": 1.04, "In 5s": 0.068, "In 5p": 0.38}}, "structure": {"cell": {"a": 6.8, "c": 11.047}, "sites": [["Mg", "4c", 0, 0, 0], ["Co", "4a", 0, 0, 0.25], ["In", "16l", 0.1605, 0.6605, 0.1426]], "relaxed_in": "r²SCAN", "starting_structure": "a calculated one, made by putting other elements into a structure from the Materials Project or the Crystallography Open Database and relaxing it with the learned potential PET-OMat"}, "ground_state": {"method": "r²SCAN", "program": "our DFT code", "energy_above_hull_meV_per_atom": 71, "magnetic_order": "antiferromagnetic"}, "notes_on_the_results": {"notes": ["Within 1.5 eV of the Fermi level the density of states, per eV and atom and averaged over about 0.1 eV, is highest (1.00) at −0.95 eV. It stays above half of that from −2.98 to −0.18 eV, which reaches beyond those 1.5 eV. Within 1.5 eV of the Fermi level it is lowest (0.17) at +0.80 eV."]}, "run_times": {"this_property": ["Our DFT code, r²SCAN single point with density of states (24 atoms, 100 k-points, 600-point k-mesh for the density of states, spin-polarised): 2.6 min on 16 vCPUs (AMD EPYC)."]}}